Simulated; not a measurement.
{"formula": "MnTi4(PO4)6", "space_group": "R-3", "property": "band gap", "method": {"name": "HSE06, without phonons or spin–orbit coupling", "program": "dft", "known_error": "In our tests on 44 magnetic insulators of 3d metals, HSE06 missed the measured gap, mostly an edge of absorption, by 0.7 eV on average, and was usually too wide."}, "notes": ["The least direct gap is taken within one spin.", "HSE06's band edges were sought on its k-mesh, at points where the ground state's bands lie at or near their edges, and where its own levels pointed to a narrower gap. So a place that symmetry doesn't fix is usually taken from those bands, and is only rough.", "Excitations within a partly filled d shell can absorb light far below this gap.", "Coordinates of k are in the reciprocal axes of the conventional cell.", "The remaining notes are on the crystal's structure and ground state.", "r²SCAN+U can choose the wrong magnetic order, or give one to a crystal that really has none."], "caution": "The crystal's structure or ground state is in some doubt; see the notes after the results.", "structure": {"cell": {"a": 8.574, "c": 21.021}, "sites": [["Mn", "3a", 0, 0, 0], ["Ti", "6c", 0, 0, 0.1468], ["Ti", "6c", 0, 0, 0.3658], ["P", "18f", 0.0063, 0.2906, 0.7469], ["O", "18f", 0.0078, 0.1905, 0.8077], ["O", "18f", 0.0217, 0.1963, 0.6884], ["O", "18f", 0.0202, 0.8373, 0.9202], ["O", "18f", 0.0322, 0.2, 0.4158]], "relaxed_in": "r²SCAN+U (U = 1.7 eV on Mn and 1.4 eV on Ti)", "starting_structure": "a calculated one from the Materials Project"}, "values": {"band_gap_eV": 4.11, "gap_type": "between opposite spins", "valence_top_at": "zone-boundary point k = (0.5, 0, 0.5)", "conduction_bottom_at": "near k = (0, 0, 0.9)", "least_direct_gap_eV": 4.15, "least_direct_gap_at": "near k = (0.27, −0.07, 0.13)", "sizes_of_the_largest_moments_within_atomic_spheres_μB": {"Mn": 4.38}}, "ground_state": {"method": "r²SCAN+U", "program": "dft", "energy_above_hull_meV_per_atom": 0, "band_gap_eV": 3.02, "magnetic_order": "ferromagnetic", "kind_of_order_is_decided_in_this_method": false}, "notes_on_the_results": {"notes": ["The valence top is in the majority spin, and the conduction bottom in the other.", "The remaining notes are on the crystal's structure and ground state.", "The magnetic order is undecided, since the lowest states are too close to rank with confidence. The spins lie 8.6 Å or more apart and hardly couple, so they would be paramagnetic at all but the lowest temperatures.", "The gap depends on the order: in r²SCAN+U and on the same k-points, another state, with opposed spins and no net moment, has a gap that is 0.08 eV wider."]}, "run_times": {"this_property": ["HSE06 single point with band energies (35 atoms, 16 k-points, bands at 3 k-points, spin-polarised): 77 s on 16 vCPUs (AMD EPYC)."]}}